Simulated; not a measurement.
{"formula": "Cu2HgSiTe4", "space_group": "I-42m", "property": "Seebeck coefficient against doping and temperature", "of": {"carriers": "electrons"}, "method": {"name": "Boltzmann equation at a constant relaxation time, on HSE06's bands with spin–orbit coupling, as our own script fitted them to its levels and r²SCAN's", "program": "The DFT code and BoltzTraP2 26.3.1", "known_error": "In our tests on 16 doped crystals with gaps under 1 eV in r²SCAN, it missed 66 measured coefficients by 20 μV/K in the median, and nine in ten by under 70."}, "notes": ["BoltzTraP2 interpolated the bands from 210 k-points that symmetry leaves distinct, and misses further points near the edges by about 1 meV.", "Each mass is that of one parabolic band with as many electrons and the same conductivity or Seebeck coefficient. Those are of the electrons alone, and count the undoped crystal's own among them.", "The values without an axis are for grains of all orientations side by side.", "While one sign of carrier conducts, the coefficient depends on how the relaxation time changes with energy, and not on its length. The second set of values has scattering in proportion to the density of states, which in doped crystals missed measurements by more, nearly always falling short, and sometimes had the wrong sign.", "The highest power factor is sought among the dopings of 10¹⁷ to 10²¹ per cm³ that give the coefficient the carriers' own sign, and leave the Fermi level within 0.5 eV of the gap.", "Doping only moves the Fermi level in the static crystal's bands, which is crude at 10²¹ per cm³. Phonon drag and polarons are left out, and whether the crystal can be so doped or so heated isn't calculated.", "The remaining notes are on the crystal's structure and ground state.", "The ground state's two gaps alone don't show whether spin–orbit coupling has inverted the bands.", "r²SCAN+rVV10 puts Cu's and Ag's filled d levels too high, so such a compound's gap is typically 0.6 to 1.1 eV too narrow, and can close.", "With spin–orbit coupling a gap in r²SCAN+rVV10 is usually too narrow, unless the bands are inverted, so it needn't be nearer the real one than the gap without."], "caution": "Some of these results are doubtful; see the notes after them.", "structure": {"cell": {"a": 6.117, "c": 11.78}, "sites": [["Cu", "4d", 0, 0.5, 0.25], ["Hg", "2a", 0, 0, 0], ["Si", "2b", 0, 0, 0.5], ["Te", "8i", 0.2295, 0.2295, 0.3646]], "relaxed_in": "r²SCAN+rVV10", "starting_structure": "a calculated one from the Materials Project"}, "values": {"net_doping_per_cm3": [1e+18, 1e+19, 1e+20, 1e+21], "seebeck_coefficient_microvolt_per_K": {"300 K": [-352, -168, -51, null], "600 K": [-445, -254, -100, null], "900 K": [-365, -309, -141, null]}, "seebeck_coefficient_with_scattering_by_density_of_states_microvolt_per_K": {"300 K": [-299, -120, -21, null], "600 K": [-384, -193, -48, null], "900 K": [-371, -241, -76, null]}, "seebeck_coefficient_by_axis_microvolt_per_K": {"a": {"300 K": [-353, -169, -52, null], "600 K": [-447, -256, -101, null], "900 K": [-385, -312, -144, null]}, "c": {"300 K": [-347, -164, -48, null], "600 K": [-439, -248, -93, null], "900 K": [-302, -298, -129, null]}}, "conductivity_over_relaxation_time_1e18_per_ohm_m_s": {"300 K": [0.15, 1.5, 14, null], "600 K": [0.15, 1.5, 13, null], "900 K": [0.2, 1.4, 12, null]}, "conductivity_over_relaxation_time_by_axis_1e18_per_ohm_m_s": {"a": {"300 K": [0.17, 1.7, 16, null], "600 K": [0.17, 1.7, 15, null], "900 K": [0.23, 1.6, 14, null]}, "c": {"300 K": [0.11, 1.1, 9.1, null], "600 K": [0.1, 1.0, 8.6, null], "900 K": [0.14, 0.92, 7.9, null]}}, "undoped_seebeck_coefficient_microvolt_per_K": {"600 K": -248, "900 K": -182}, "undoped_seebeck_coefficient_with_scattering_by_density_of_states_microvolt_per_K": {"600 K": -456, "900 K": -325}, "undoped_seebeck_coefficient_by_axis_microvolt_per_K": {"a": {"600 K": -302, "900 K": -226}, "c": {"600 K": -103, "900 K": -60}}, "undoped_conductivity_over_relaxation_time_1e18_per_ohm_m_s": {"600 K": 0.0086, "900 K": 0.13}, "undoped_conductivity_over_relaxation_time_by_axis_1e18_per_ohm_m_s": {"a": {"600 K": 0.0094, "900 K": 0.15}, "c": {"600 K": 0.007, "900 K": 0.1}}, "undoped_carriers_of_each_sign_per_cm3": {"600 K": 4e+16, "900 K": 6.7e+17}, "fermi_level_above_the_conduction_band_bottom_eV": {"300 K": [-0.04, 0.04, 0.21, null], "600 K": [-0.13, 0.0, 0.2, null], "900 K": [-0.23, -0.07, 0.17, null]}, "conductivity_mass_in_electron_masses": {"300 K": [0.19, 0.18, 0.21, null], "600 K": [0.19, 0.19, 0.22, null], "900 K": [0.21, 0.21, 0.23, null]}, "seebeck_mass_in_electron_masses": {"300 K": [0.33, 0.33, 0.37, null], "600 K": [0.35, 0.35, 0.39, null], "900 K": [0.37, 0.37, 0.4, null]}, "highest_power_factor_over_relaxation_time_1e10_W_per_m_K2_s": {"300 K": 4.5, "600 K": 13, "900 K": 25}, "doping_at_that_power_factor_per_cm3": {"300 K": 2e+19, "600 K": 6e+19, "900 K": 1e+20}, "seebeck_coefficient_at_that_power_factor_microvolt_per_K": {"300 K": -122, "600 K": -126, "900 K": -126}, "gap_of_these_bands_eV": 0.65}, "ground_state": {"method": "r²SCAN+rVV10", "program": "dft", "energy_above_hull_meV_per_atom": 0, "magnetic_order": "none"}, "notes_on_the_results": {"notes": ["The bands are r²SCAN's, corrected by a fit to HSE06's own levels at 35 k-points. Near the edges the fit misses a point that is left out of it by about 6 meV, on average.", "The bands have a gap of 0.65 eV, against a gap of 0.16 eV in r²SCAN with spin–orbit coupling. HSE06 was made self-consistent on a thin k-mesh, which can widen a narrow gap by about 0.05 eV.", "Within 0.3 eV of their bottom, the conduction bands have minima at the zone-boundary point k = (0.5, 0.5, 0) (2 valleys) and at Γ (one valley, 0.04 eV higher). Here k is in the reciprocal axes of the conventional cell. Valleys with a barrier of under 15 meV between them count as one.", "The undoped crystal's own electrons and holes change the coefficient by 10 μV/K or more up to 10¹⁸ per cm³ at 900 K, and the second set's often at heavier doping and lower temperature too. Those values hang on the gap, and on giving electrons and holes the same relaxation time.", "The undoped values hang on the gap, and the coefficient above all on the assumption that electrons and holes have the same relaxation time. At 600 K they hold only for a perfect crystal, since a real one's defects can outnumber so few carriers. At 300 K the gap is too wide for the sums to give them.", "A null Seebeck coefficient at one doping is where the Fermi level would lie over 0.5 eV beyond the gap, which wasn't calculated."]}, "run_times": {"this_property": ["r²SCAN single point, 2 runs (8 atoms): 4 s (75 k-points) and 18 s (200 k-points) on 4 vCPUs (AMD EPYC).", "r²SCAN single point with band energies, 3 runs (8 atoms, 5×5×5 k-mesh): from 13 s (bands at 3 k-points) to 21 s (bands at 7 k-points) on 4 vCPUs, summing to 51 s.", "r²SCAN+SOC single point with band energies, 8 runs (8 atoms, 5×5×5 k-mesh): from 18 s (bands at 5 k-points) to 87 s (bands at 39 k-points) on 16 vCPUs, summing to 6.9 min.", "Gaussian-process model of a hybrid's correction to the bands, 3 runs: 1 to 2 s each on 4 vCPUs (AMD EPYC), summing to 5 s.", "HSE06+SOC single point with band energies, 2 runs (8 atoms, 16 k-points, light settings): 6.3 min (bands at 12 k-points) and 11 min (bands at 18 k-points) on 16 vCPUs.", "BoltzTraP2, band interpolation and Boltzmann transport (8 atoms, 10 bands, 210 irreducible k-points): 10 s on 4 vCPUs (AMD EPYC).", "BoltzTraP2, band interpolation and search for valleys (8 atoms, 10 bands, 210 irreducible k-points): 9 s on 4 vCPUs (AMD EPYC).", "Together these used 6.5 vCPU-hours."]}}